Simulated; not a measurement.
{"formula": "Cu8Au4Ga", "space_group": "Pmm2", "property": "plasma frequency and Fermi velocity", "method": {"name": "r²SCAN", "program": "The DFT code and BoltzTraP2 26.3.1", "known_error": "In our tests on 28 metals, its plasma frequencies missed the measured ones by 13% in the median and were mostly too high, most of all in the magnets Fe and FeSn, at 1.7 and 2.6 times the measured."}, "notes": ["BoltzTraP2 interpolated the bands from 1344 irreducible k-points. The sums over the Fermi surface are at 300 K, without spin–orbit coupling. The plasma frequency is Drude's, unscreened. All electrons are taken to have one mean free path λ, which isn't calculated. Correlations that make electrons heavier are left out."], "structure": {"cell": {"a": 3.572, "b": 3.754, "c": 13.677}, "sites": [["Cu", "1a", 0, 0, 0], ["Cu", "1a", 0, 0, 0.2679], ["Cu", "1b", 0, 0.5, 0.411], ["Cu", "1b", 0, 0.5, 0.7086], ["Cu", "1c", 0.5, 0, 0.135], ["Cu", "1c", 0.5, 0, 0.7059], ["Cu", "1d", 0.5, 0.5, 0.2701], ["Cu", "1d", 0.5, 0.5, 0.5635], ["Au", "1a", 0, 0, 0.5669], ["Au", "1b", 0, 0.5, 0.1263], ["Au", "1c", 0.5, 0, 0.408], ["Au", "1d", 0.5, 0.5, 0.9172], ["Ga", "1a", 0, 0, 0.8312]], "relaxed_in": "r²SCAN", "starting_structure": "a calculated one from the Alexandria database"}, "values": {"plasma_frequency_eV": 5.6, "rms_fermi_velocity_1e5_m_per_s": 8.2, "resistivity_times_mean_free_path_1e-16_ohm_m2": 14.1, "lowest_plasma_frequency_eV": 4.99, "highest_plasma_frequency_eV": 6.21, "resistivity_times_mean_free_path_along_best_axis_1e-16_ohm_m2": 11.7, "resistivity_times_mean_free_path_along_worst_axis_1e-16_ohm_m2": 17.0}, "ground_state": {"method": "r²SCAN", "program": "dft", "energy_above_hull_meV_per_atom": 88, "magnetic_order": "none"}, "notes_on_the_results": {"notes": ["The plasma frequency is 6.21 eV along b, 5.52 along a and 4.99 along c, with a root mean square of 5.60. On their own k-mesh, these sums have 0.25 states per eV and atom at the Fermi level.", "The resistivity times λ is 11.7 × 10⁻¹⁶ Ω m² along b, 14.7 along a and 17.0 along c, with a harmonic mean of 14.1."]}, "run_times": {"this_property": ["r²SCAN single point with band energies, 8 runs (13 atoms, 256 k-points): from 27 s (bands at 320 k-points) to 1.9 min (bands at 672 k-points) on 16 vCPUs, summing to 7.5 min.", "BoltzTraP2, band interpolation and Boltzmann transport, 4 runs (13 atoms, 7 bands): from 10 s (84 irreducible k-points) to 21 s (1,344 irreducible k-points) on 4 vCPUs (AMD EPYC), summing to 62 s.", "Together these used 2.1 vCPU-hours."]}}